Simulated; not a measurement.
{"material": "amorphous Si₈₀P₂₀ oxide", "nominal_atomic_percent": {"O": 67.74, "P": 6.45, "Si": 25.81}, "how_its_cells_were_made": "The learned potential PET-MAD-S 1.6 cooled 6 melts of about 98 atoms (starting temperature 4300 to 4500 K) at 96 to 99 K/ps, with its pressure corrected to DFT's, to 45% of their starting temperature, and then to 300 K in a few ps. VASP, in r²SCAN+rVV10 without spin, then relaxed each glass's atoms and volume at 0 K. Springs kept the hot anions from pairing. So fast a quench leaves more disorder than a real glass has, and the composition may really crystallise or unmix.", "cell": "Number 3 of 6. One cell's values scatter about the glass's.", "atoms_in_the_cell": {"O": 65, "P": 6, "Si": 25}, "structure": {"method": "A learned potential's quench, last relaxed in r²SCAN+rVV10 by our DFT code.", "cubic_cell_side_angstrom": 11.158, "positions_angstrom": {"O": [[5.76, 4.82, 8.11], [5.8, 9.41, 7.96], [7.52, 6.52, 1.24], [1.5, 1.45, 5.7], [6.8, 9.19, 5.52], [8.3, 2.85, 5.11], [4.12, 8.83, 6.01], [10.76, 0.51, 11.09], [9.34, 4.91, 0.22], [4.68, 10.4, 10.17], [3.8, 1.06, 4.44], [9.86, 4.3, 6.6], [7.3, 4.14, 10.0], [3.71, 0.76, 0.92], [0.07, 7.3, 5.04], [6.3, 4.78, 2.54], [5.17, 2.78, 5.71], [10.31, 7.12, 1.01], [6.42, 7.11, 3.47], [0.01, 11.05, 7.1], [6.34, 0.49, 5.05], [4.28, 5.21, 5.98], [3.56, 9.24, 1.14], [1.65, 1.4, 8.23], [1.67, 5.65, 6.22], [1.59, 7.52, 1.85], [2.41, 10.64, 6.73], [9.24, 0.39, 8.93], [9.85, 9.33, 10.62], [3.29, 9.07, 8.5], [10.42, 10.09, 2.05], [10.81, 6.62, 7.41], [7.38, 9.33, 10.32], [8.06, 9.27, 1.64], [8.28, 5.73, 8.03], [3.5, 5.34, 10.73], [7.73, 3.05, 1.26], [5.22, 2.96, 0.77], [1.69, 3.78, 9.62], [2.64, 3.19, 0.82], [8.64, 7.21, 10.22], [2.8, 3.31, 4.78], [7.82, 3.21, 7.58], [8.98, 6.43, 5.51], [3.64, 6.33, 8.3], [3.7, 2.15, 9.83], [8.48, 10.51, 3.9], [5.91, 10.52, 1.21], [8.58, 5.68, 3.25], [9.34, 2.55, 10.38], [9.86, 1.97, 6.94], [8.89, 8.82, 8.3], [5.85, 7.08, 6.85], [1.18, 9.64, 0.27], [1.63, 1.63, 3.18], [8.5, 10.95, 6.45], [2.4, 7.59, 10.49], [9.47, 8.1, 3.51], [1.54, 8.15, 6.78], [4.94, 7.72, 9.99], [1.02, 5.23, 0.72], [3.23, 3.24, 7.43], [5.88, 2.25, 3.16], [11.01, 5.85, 3.13], [8.13, 0.41, 0.19]], "P": [[8.89, 3.09, 6.42], [2.43, 1.84, 4.36], [7.18, 6.1, 2.75], [8.72, 8.69, 9.74], [1.39, 0.57, 6.96], [0.8, 6.82, 6.3]], "Si": [[3.63, 6.72, 9.88], [0.43, 6.37, 1.73], [4.78, 9.15, 9.18], [2.16, 4.44, 11.07], [3.84, 2.25, 0.31], [3.84, 3.68, 6.0], [8.95, 6.45, 0.46], [4.41, 10.5, 0.61], [5.68, 8.64, 6.52], [9.85, 6.64, 4.09], [7.54, 10.58, 5.2], [2.2, 8.47, 0.68], [6.28, 3.26, 1.96], [9.6, 0.43, 7.38], [9.44, 5.87, 6.92], [7.34, 10.2, 0.57], [2.59, 2.71, 8.8], [5.39, 1.67, 4.57], [9.36, 0.96, 10.43], [4.86, 5.9, 7.31], [2.85, 9.05, 6.97], [10.85, 10.15, 0.5], [7.3, 4.51, 8.44], [8.4, 3.65, 11.08], [9.13, 9.48, 2.83]]}}, "density": {"method": "The volume that VASP's r²SCAN+rVV10 gave after the learned potential's quench.", "known_error": "It was 4% from the measured density (root mean square) in 45 oxide glasses and dense films.", "g_per_cm3": 2.3}, "thermal_conductivity": {"method": "Calculated by the harmonic theory of Allen and Feldman, in r²SCAN+rVV10 without spin, by our plane-wave PAW DFT code. That relaxed the cell's atoms again at its volume, to 0.003 eV/Å, and found its force constants by perturbation theory, at 500 eV and Γ. They were interpolated to 4×4×4 wavevectors, with the long-ranged forces of the Born charges. A mode's diffusivity sums its couplings to the others by the heat flux, and we gave that sum's delta function a Gaussian's standard deviation of 1.6 meV, which is four spacings of the lower half of the modes. The modes have Bose–Einstein statistics, and the structure is frozen at every temperature. Anharmonicity, the long free paths of sound waves, any electrons' heat and a film's interfaces are left out.", "known_error": "It usually reads low, and it failed its check on films. For about 55 bulk oxide glasses at room temperature, it gave a median 0.8 of the measured value, and 0.65 to 1.1 for eight in ten. About a quarter of those were measured as diffusivities, which we multiplied by our own heat capacities. For 19 oxide and nitride films the median was 0.8 too, but that range was 0.5 to 1.6, and it predicted the changes between one laboratory's films no better than assuming none. In–Zn and In–Ga–Zn oxides read 0.45 to 0.75, and no oxide of Hf or Zr could be checked. Other temperatures are nearly unchecked, and the cold values can be much lower still, as Si₃N₄'s was at 100 K.", "at_300_k_w_per_m_k": 0.777, "along_x_y_and_z_at_300_k_w_per_m_k": [0.761, 0.832, 0.738], "by_temperature_w_per_m_k": {"100 K": 0.378, "150 K": 0.528, "200 K": 0.636, "250 K": 0.716, "300 K": 0.777, "400 K": 0.863, "500 K": 0.918, "600 K": 0.954}}, "dielectric_response": {"method": "Perturbation theory in r²SCAN+rVV10 by our DFT code, on a shifted 2×2×2 mesh, with the ions' part from the harmonic modes at Γ. One soft mode can dominate that part in a cell.", "known_error": "These weren't themselves checked against measurements. In 356 oxide cells both constants were a median 2% above those of a method in VASP, whose static constant erred by about 25% against measured oxides. That one was 1.6 to 1.8 times too high for five of nine films with much La or Zr, and only 0.4 to 0.6 of the four highest measured constants, those of Nb₂O₅, SrTa₂O₆, LaLuO₃ and a bismuth borate.", "electronic_dielectric_constant": 2.19, "static_dielectric_constant": 4.03, "mean_born_charges_e": {"O": -1.56, "P": 3.38, "Si": 3.25}}, "run_times": ["r²SCAN+rVV10 relaxation, perturbation theory with a field and Allen–Feldman sums in our DFT code (96 atoms): 392 s on 16 vCPUs (AMD EPYC)."]}